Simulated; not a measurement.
{"formula": "C10H11NO4", "space_group": "P-1", "property": "Bader charges", "method": {"name": "r²SCAN+rVV10, with Bader's analysis of the density", "program": "our DFT code", "known_error": "In our tests on over 100 crystals, our DFT code's and VASP's mean charges of an element differed by 0.01 e in the median, and by about 0.3 e at most, in perchlorates, where our DFT code's match a calculation with all the electrons."}, "notes": ["Sites are numbered by element in the order of the structure's list, and are given only where an element's atoms differ by 0.05 e or more.", "A Bader charge is not an oxidation state: in a salt it's usually smaller, and in an alloy it also counts how the atoms share the space.", "Our own script averages the atoms' charges, and gives any maximum of the density on a bond between two like atoms of a non-metal or metalloid to those atoms.", "The remaining notes are on the crystal's structure and ground state.", "In a crystal of molecules, the gap in r²SCAN+rVV10 was typically 35 to 45% narrower than by G₀W₀ in our tests."], "structure": {"cell": {"a": 6.399, "b": 7.17, "c": 10.212, "alpha": 93.8, "beta": 100.78, "gamma": 92.6}, "sites": [["C", "2i", 0.035, 0.2426, 0.4311], ["C", "2i", 0.045, 0.3115, 0.1409], ["C", "2i", 0.0829, 0.188, 0.675], ["C", "2i", 0.1367, 0.6514, 0.7907], ["C", "2i", 0.1377, 0.6806, 0.6614], ["C", "2i", 0.2316, 0.6825, 0.4469], ["C", "2i", 0.2784, 0.122, 0.6948], ["C", "2i", 0.3157, 0.6407, 0.5882], ["C", "2i", 0.3244, 0.5761, 0.876], ["C", "2i", 0.3714, 0.07, 0.8278], ["H", "2i", 0.013, 0.7659, 0.956], ["H", "2i", -0.0051, 0.2006, 0.7561], ["H", "2i", 0.1163, 0.446, 0.1206], ["H", "2i", 0.1677, 0.2357, 0.1996], ["H", "2i", 0.2746, 0.45, 0.9197], ["H", "2i", 0.3716, 0.1067, 0.6176], ["H", "2i", 0.3661, 0.4969, 0.5906], ["H", "2i", 0.3871, 0.6782, 0.9604], ["H", "2i", 0.3828, 0.0317, 0.071], ["H", "2i", 0.4526, 0.543, 0.8232], ["H", "2i", 0.4612, 0.73, 0.6257], ["O", "2i", 0.2046, 0.1846, 0.4147], ["O", "2i", 0.2827, 0.0882, 0.9255], ["O", "2i", 0.3122, 0.6596, 0.3496], ["O", "2i", 0.4392, 0.9979, 0.1652], ["N", "2i", 0.0298, 0.7561, 0.4427]], "relaxed_in": "r²SCAN+rVV10", "starting_structure": "a measured one from the Crystallography Open Database"}, "values": {"mean_charges_e": {"C": 0.48, "H": 0.13, "O": -1.23, "N": -1.32}, "charges_of_unlike_sites_e": {"C1": 1.39, "C2": -0.03, "C3": 0.38, "C4": 0.01, "C5": -0.04, "C6": 1.45, "C7": 0.05, "C8": -0.05, "C9": -0.03, "C10": 1.62, "H1": 0.05, "H2": 0.14, "H3": 0.04, "H4": 0.09, "H5": 0.05, "H6": 0.14, "H7": 0.11, "H8": 0.04, "H9": 0.65, "H10": 0.04, "H11": 0.12}, "mean_basin_volumes_Å3": {"C": 8.2, "H": 5.7, "O": 17.3, "N": 11.1}}, "ground_state": {"method": "r²SCAN+rVV10", "program": "our DFT code", "energy_above_hull_meV_per_atom": 185, "magnetic_order": "none"}, "notes_on_the_results": {"notes": ["The remaining notes are on the crystal's structure and ground state.", "Its volume ends 9% smaller than in the measured structure from which it began. The calculation leaves out thermal and zero-point expansion."]}, "run_times": {"this_property": ["Our DFT code, r²SCAN+rVV10 single point with Bader charges (52 atoms, 90 k-points): 24 s on 16 vCPUs (AMD EPYC)."]}}